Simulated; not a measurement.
{"formula": "ErH3", "space_group": "P-3c1", "property": "surface energy and work function", "of": {"face": "(1 0 -1 1)", "termination": "2 H, with H at 0.33 Å and Er at 0.60 Å beneath it as cut"}, "method": {"name": "r²SCAN on a slab", "program": "our DFT code", "known_error": "In our r²SCAN tests, work functions were 0.2 eV too low on average and up to 0.7 (37 faces of 16 crystals), and five elements' mean surface energies within 21% of measurement; compounds' are untested."}, "notes": ["The surface stress is rough: in our test on one face of a metal, it went from 0.8 to 1.9 N/m with the mesh and the thickness.", "The cut isn't flat, but goes round some atoms.", "The slab is bare and stoichiometric. A learned potential (PET-OMat) chose its cut and starting positions, from which r²SCAN relaxed it. A reconstruction may have been missed, and no other thickness was tried.", "The remaining notes are on the crystal's structure and ground state.", "Er is calculated as trivalent, with its 4f electrons held in the core, so their moment and levels are left out. Its PAW file is pslibrary's, regenerated with an added f projector that was set by agreement with VASP."], "caution": "Some of these results are doubtful; see the notes after them.", "values": {"surface_energy_J_per_m2": 1.17, "work_function_eV": null, "tensile_surface_stress_averaged_over_directions_N_per_m": 0.8, "outer_atoms_move_out_from_slab_middle_A": {"H": {"least": -0.24, "greatest": 0.07}}}, "structure": {"cell": {"a": 6.219, "c": 6.497}, "sites": [["Er", "6f", 0.3375, 0, 0.25], ["H", "2a", 0, 0, 0.25], ["H", "4d", "1/3", "2/3", 0.1876], ["H", "12g", 0.0321, 0.3529, 0.9095]], "relaxed_in": "r²SCAN", "starting_structure": "a calculated one from the Materials Project", "slab": {"atoms": 72, "thickness_A": 12.4, "surface_cell": {"a": 6.22, "b": 8.99, "gamma": 69.8}}}, "ground_state": {"method": "r²SCAN", "program": "our DFT code", "energy_above_hull_meV_per_atom": 0, "magnetic_order_without_4f_moments": "none"}, "notes_on_the_results": {"notes": ["The crystal has next to no gap, but the slab has one of 1.31 eV, and its Fermi level is taken at the middle of that. So its levels are unreliable, and aren't given as values.", "The cut breaks 34.3 Er–H (2.10 to 2.48 Å) and 15.2 Er–Er (3.57 to 3.64 Å) bonds per nm², besides 3.8 H–H (2.10 Å) contacts, for the two new faces together.", "The remaining notes are on the crystal's structure and ground state.", "The ground state's bands, in r²SCAN, touch or overlap only slightly, and that functional can close a real gap."]}, "run_times": {"this_property": ["The learned potential PET-OMat, first guess at the structure, which DFT may not use (24 atoms): 8 s on 4 vCPUs (AMD EPYC).", "The learned potential PET-OMat, screening and relaxations of candidate slabs, 3 runs (at most 128 atoms): from 2.0 min (1 face) to 9.1 min (12 faces) on 16 vCPUs (AMD EPYC), summing to 13 min.", "Our DFT code, r²SCAN relaxation in a fixed cell, 3 runs (cell with vacuum): from 27 s (48 atoms, 36 k-points, 4 steps) to 2.0 min (72 atoms, 30 k-points, 6 steps) on 16 vCPUs (Intel Xeon), summing to 3.0 min.", "Our DFT code, r²SCAN single point, 6 runs: from 18 s (24 atoms, 810 k-points) to 2.0 min (72 atoms, 63 k-points, cell with vacuum) on 16 vCPUs (Intel Xeon), summing to 5.4 min.", "Our DFT code, r²SCAN single point with band energies, 3 runs (cell with vacuum): from 17 s (48 atoms, 81 k-points, bands at 8 k-points) to 2.5 min (72 atoms, 63 k-points, bands at 20 k-points) on 16 vCPUs (Intel Xeon), summing to 3.5 min.", "Together these used 6.8 vCPU-hours.", "These runs were for 3 cuts of its faces together."]}}